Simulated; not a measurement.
{"formula": "C2H2N4O12", "space_group": "P2_1/c", "property": "effective masses", "method": {"name": "r²SCAN+rVV10 without spin–orbit coupling or phonons, as the bare bands' conductivity masses, averaged over each edge's carriers at 300 K", "program": "The DFT code and BoltzTraP2 26.3.1"}, "notes": ["A carrier's mass is the harmonic mean over directions.", "The distance to the next band is the least at one k-point, among the states within 0.1 eV of the edge.", "A density-of-states mass gives the effective density of states at 300 K, and can lie under the conductivity mass where a band isn't parabolic.", "Coordinates of k are in the reciprocal axes of the conventional cell.", "The remaining notes are on the crystal's structure and ground state.", "In a crystal of molecules, the gap in r²SCAN+rVV10 was typically 35 to 45% narrower than by G₀W₀ in our tests."], "values": {"electron_mass_mₑ": 8.1, "electron_masses_by_direction_mₑ": {"at 17° from a": 5.3, "along b": 11, "at 17° from the normal to the ab plane": 11}, "electron_density_of_states_mass_mₑ": 7.9, "effective_density_of_conduction_states_at_300_K_per_cm3": 5.6e+20, "conduction_bottom_at": "zone-boundary point k = (0.5, 0, 0)", "distance_to_the_next_conduction_band_eV": 0.0, "hole_mass_mₑ": 5.7, "hole_masses_by_direction_mₑ": {"normal to the ab plane": 4.0, "along b": 5.2, "along a": 11}, "hole_density_of_states_mass_mₑ": 4.6, "effective_density_of_valence_states_at_300_K_per_cm3": 2.5e+20, "valence_top_at": "zone-boundary point k = (0.5, 0, 0)", "distance_to_the_next_valence_band_eV": 0.05}, "structure": {"cell": {"a": 7.492, "b": 7.23, "c": 8.07, "beta": 97.43}, "sites": [["C", "4e", 0.0949, 0.0273, 0.0402], ["H", "4e", 0.1925, 0.0196, 0.9511], ["N", "4e", 0.2013, 0.1543, 0.5436], ["N", "4e", 0.326, 0.6192, 0.7306], ["O", "4e", 0.0834, 0.2081, 0.1043], ["O", "4e", 0.1325, 0.5957, 0.674], ["O", "4e", 0.1902, 0.0101, 0.6136], ["O", "4e", 0.288, 0.199, 0.4358], ["O", "4e", 0.3503, 0.7197, 0.848], ["O", "4e", 0.4274, 0.5358, 0.6558]], "relaxed_in": "r²SCAN+rVV10", "starting_structure": "a measured one from the Crystallography Open Database"}, "ground_state": {"method": "r²SCAN+rVV10", "program": "dft", "energy_above_hull_meV_per_atom": 375, "magnetic_order": "none"}, "notes_on_the_results": {"notes": ["The remaining notes are on the crystal's structure and ground state.", "Its volume ends 5% smaller than in the measured structure from which it began. The calculation leaves out thermal and zero-point expansion."], "on_the_method": {"known_error": "We have no test on crystals of molecules or on bands as narrow as its electrons' and holes', whose masses depend strongly on the functional, and whose real carriers often hop as small polarons."}}, "run_times": {"this_property": ["r²SCAN+rVV10 single point with band energies, 5 runs (40 atoms, 24 k-points): from 6 s (bands at 41 k-points) to 40 s (bands at 320 k-points) on 16 vCPUs (AMD EPYC), summing to 1.9 min.", "BoltzTraP2, band interpolation and Boltzmann transport (40 atoms, 14 bands, 291 irreducible k-points): 9 s on 4 vCPUs (AMD EPYC).", "Together these used 30 vCPU-minutes."]}}